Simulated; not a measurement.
{"material": "amorphous Al₀.₉Zr₀.₁O₁.₃₃N₀.₁₅ on GaN", "family": "amorphous insulators on GaN and silicon carbide", "design": {"channel": "GaN", "host": "Al", "guest": "Zr", "share": 0.1, "nitrogen": 0.1}, "what": "one periodic stack of amorphous Al₀.₉Zr₀.₁O₁.₃₃N₀.₁₅ and GaN(0001), with two interfaces", "formula": "Al46Ga120Zr5H18N128O76", "method": "Quenched from the melt with the learned potential PET-MAD, and partly relaxed in r²SCAN with the channel's inner planes held. The barriers use this stack's line-up, HSE06 edges for the channel, and dielectric-dependent PBE0 edges for the vibrating glass. The channel is two mirrored halves, whose backs are capped with hydrogen and face each other across a gap.", "check_against_measurements": {"summary": "Barriers for holes were compared with 18 photoemission values from three groups, mostly of simple oxides on GaN. A change of insulator within one group's values was 0.63 eV off, against 1.03 eV for predicting no change, but among the metal oxides alone it was hardly better than predicting no change. Barriers for electrons failed the same check (1.6 eV off, no better than no change), and oxynitrides, the interface's own dipole and the other properties are unchecked.", "properties": {"barrier for holes": {"bar": "missed, with an error in a change of 0.63 eV, where 0.5 was allowed and predicting no change gives 1.03", "least_change_taken_as_resolved": "0.65 eV"}}, "failed": {"barrier for electrons": "an error in a change of 1.63 eV, against a bar of 0.50 and 1.60 for predicting no change"}}, "known_limit": "Against 12 measured cases on GaN and SiC, ten of this method's conduction edges were within about 0.8 eV, as often high as low. MgO's was about 3 eV too low, and that of an oxide of Al and Ti 1.5 eV too high. So a change in the barrier for electrons between insulators was no better than predicting none.", "caveats": ["By our own rule, a cell is partly crystallised if its cations' strongest Bragg peak is over half a perfect crystal's. Glassy ones have 0.15 to 0.4 of it, and some lie between.", "The hybrid's gaps of these glasses can miss those of real films by about 2 eV either way. Silica's is 9.9 eV against a measured 8.9 (Afanas'ev and Stesmans, 2000), and MgO's barriers on GaN are 2.3 eV for holes and 0.1 for electrons, against a measured 1.2 and 2.8 (Supardan and colleagues, 2019)."], "against_photoemission": "This very pair wasn't compared. In the check's Al₂O₃ on GaN, the insulator's conduction edge over the channel's valence edge is 0.13 eV above the median of 3 series of measurements (whose values span 0.8 eV), and the barrier for holes is within 0.1 eV of the median of 2 series of measurements (whose values span 0.8 eV). Nitrogen moves the valence edge, and this design may miss by another amount.", "quench_ps": 13.8, "partly_crystallised": false, "strongest_bragg_peak_of_the_cations": 0.224, "barriers_ev": {"electrons": 2.414, "holes": 0.961}, "r2scan_gap_at_one_k_point_ev": 1.367, "largest_force_left_ev_angstrom": 0.073, "structure_from_learned_potential": {"lattice_angstrom": [[9.567, 5.524, 0.0], [-9.567, 5.524, 0.0], [0.0, 0.0, 45.489]], "sites_fractional": [["Ga", 0.9979, 0.5003, 0.6145], ["Ga", 0.1696, 0.8404, 0.6199], ["Ga", 0.9996, 0.9969, 0.6162], ["Ga", 0.1581, 0.332, 0.6173], ["Ga", 0.3312, 0.6667, 0.6166], ["Ga", 0.333, 0.1722, 0.6192], ["Ga", 0.4999, 0.4989, 0.6093], ["Ga", 0.6613, 0.8299, 0.6175], ["Ga", 0.4982, 0.0041, 0.6186], ["Ga", 0.6693, 0.3407, 0.6177], ["Ga", 0.8398, 0.6678, 0.6174], ["Ga", 0.8285, 0.1645, 0.6174], ["N", 0.1672, 0.6706, 0.6036], ["N", 0.3353, 0.0071, 0.6035], ["N", 0.166, 0.1684, 0.6032], ["N", 0.3311, 0.4987, 0.6023], ["N", 0.497, 0.8354, 0.6034], ["N", 0.4979, 0.332, 0.6018], ["N", 0.6698, 0.6673, 0.6034], ["N", 0.8286, 0.996, 0.6031], ["N", 0.665, 0.1695, 0.6039], ["N", 0.8354, 0.5034, 0.6012], ["N", 0.0029, 0.8339, 0.6025], ["N", 0.9935, 0.3308, 0.6019], ["Ga", 0.1667, 0.6683, 0.5602], ["Ga", 0.3335, 0.0009, 0.5607], ["Ga", 0.1673, 0.1668, 0.5603], ["Ga", 0.3312, 0.4995, 0.5589], ["Ga", 0.4996, 0.8344, 0.5602], ["Ga", 0.4995, 0.3306, 0.5589], ["Ga", 0.6694, 0.6687, 0.5592], ["Ga", 0.8331, 0.9999, 0.5601], ["Ga", 0.6664, 0.1669, 0.5605], ["Ga", 0.8333, 0.5003, 0.5592], ["Ga", 0.0013, 0.8335, 0.56], ["Ga", 0.9987, 0.3325, 0.5594], ["N", 0.0, 0.5, 0.5456], ["N", 0.1667, 0.8333, 0.5456], ["N", 0.0, 0.0, 0.5456], ["N", 0.1667, 0.3333, 0.5456], ["N", 0.3333, 0.6667, 0.5456], ["N", 0.3333, 0.1667, 0.5456], ["N", 0.5, 0.5, 0.5456], ["N", 0.6667, 0.8333, 0.5456], ["N", 0.5, 0.0, 0.5456], ["N", 0.6667, 0.3333, 0.5456], ["N", 0.8333, 0.6667, 0.5456], ["N", 0.8333, 0.1667, 0.5456], ["Ga", 0.0, 0.5, 0.5026], ["Ga", 0.1667, 0.8333, 0.5026], ["Ga", 0.0, 0.0, 0.5026], ["Ga", 0.1667, 0.3333, 0.5026], ["Ga", 0.3333, 0.6667, 0.5026], ["Ga", 0.3333, 0.1667, 0.5026], ["Ga", 0.5, 0.5, 0.5026], ["Ga", 0.6667, 0.8333, 0.5026], ["Ga", 0.5, 0.0, 0.5026], ["Ga", 0.6667, 0.3333, 0.5026], ["Ga", 0.8333, 0.6667, 0.5026], ["Ga", 0.8333, 0.1667, 0.5026], ["N", 0.1667, 0.6667, 0.4885], ["N", 0.3333, 1.0, 0.4885], ["N", 0.1667, 0.1667, 0.4885], ["N", 0.3333, 0.5, 0.4885], ["N", 0.5, 0.8333, 0.4885], ["N", 0.5, 0.3333, 0.4885], ["N", 0.6667, 0.6667, 0.4885], ["N", 0.8333, 1.0, 0.4885], ["N", 0.6667, 0.1667, 0.4885], ["N", 0.8333, 0.5, 0.4885], ["N", 0.0, 0.8333, 0.4885], ["N", 1.0, 0.3333, 0.4885], ["Ga", 0.1667, 0.6667, 0.4455], ["Ga", 0.3333, 1.0, 0.4455], ["Ga", 0.1667, 0.1667, 0.4455], ["Ga", 0.3333, 0.5, 0.4455], ["Ga", 0.5, 0.8333, 0.4455], ["Ga", 0.5, 0.3333, 0.4455], ["Ga", 0.6667, 0.6667, 0.4455], ["Ga", 0.8333, 1.0, 0.4455], ["Ga", 0.6667, 0.1667, 0.4455], ["Ga", 0.8333, 0.5, 0.4455], ["Ga", 0.0, 0.8333, 0.4455], ["Ga", 1.0, 0.3333, 0.4455], ["N", 0.0, 0.5, 0.4314], ["N", 0.1667, 0.8333, 0.4314], ["N", 0.0, 0.0, 0.4314], ["N", 0.1667, 0.3333, 0.4314], ["N", 0.3333, 0.6667, 0.4314], ["N", 0.3333, 0.1667, 0.4314], ["N", 0.5, 0.5, 0.4314], ["N", 0.6667, 0.8333, 0.4314], ["N", 0.5, 0.0, 0.4314], ["N", 0.6667, 0.3333, 0.4314], ["N", 0.8333, 0.6667, 0.4314], ["N", 0.8333, 0.1667, 0.4314], ["Ga", 0.0, 0.5, 0.3884], ["Ga", 0.1667, 0.8333, 0.3884], ["Ga", 0.0, 0.0, 0.3884], ["Ga", 0.1667, 0.3333, 0.3884], ["Ga", 0.3333, 0.6667, 0.3884], ["Ga", 0.3333, 0.1667, 0.3884], ["Ga", 0.5, 0.5, 0.3884], ["Ga", 0.6667, 0.8333, 0.3884], ["Ga", 0.5, 0.0, 0.3884], ["Ga", 0.6667, 0.3333, 0.3884], ["Ga", 0.8333, 0.6667, 0.3884], ["Ga", 0.8333, 0.1667, 0.3884], ["N", 0.1667, 0.6667, 0.3744], ["N", 0.3333, 1.0, 0.3744], ["N", 0.1667, 0.1667, 0.3744], ["N", 0.3333, 0.5, 0.3744], ["N", 0.5, 0.8333, 0.3744], ["N", 0.5, 0.3333, 0.3744], ["N", 0.6667, 0.6667, 0.3744], ["N", 0.8333, 1.0, 0.3744], ["N", 0.6667, 0.1667, 0.3744], ["N", 0.8333, 0.5, 0.3744], ["N", 0.0, 0.8333, 0.3744], ["N", 1.0, 0.3333, 0.3744], ["H", 0.3333, 1.0, 0.3519], ["H", 0.1667, 0.1667, 0.3519], ["H", 0.3333, 0.5, 0.3519], ["H", 0.5, 0.8333, 0.3519], ["H", 0.6667, 0.6667, 0.3519], ["H", 0.6667, 0.1667, 0.3519], ["H", 0.8333, 0.5, 0.3519], ["H", 0.0, 0.8333, 0.3519], ["H", 1.0, 0.3333, 0.3519], ["Ga", 0.0049, 0.5035, 0.9988], ["Ga", 0.1753, 0.8363, 0.0039], ["Ga", 0.0068, 0.9979, 0.9971], ["Ga", 0.1673, 0.3308, 0.0048], ["Ga", 0.3331, 0.6601, 0.0047], ["Ga", 0.3419, 0.1677, 0.0009], ["Ga", 0.4993, 0.4929, 0.0033], ["Ga", 0.6709, 0.8262, 0.9979], ["Ga", 0.5044, 0.9968, 0.0034], ["Ga", 0.671, 0.3335, 0.9966], ["Ga", 0.8412, 0.669, 0.9979], ["Ga", 0.8382, 0.1687, 0.9981], ["N", 0.1702, 0.6665, 0.0159], ["N", 0.3407, 0.0015, 0.0164], ["N", 0.1702, 0.1623, 0.0139], ["N", 0.335, 0.4955, 0.0172], ["N", 0.5071, 0.8289, 0.0146], ["N", 0.5085, 0.3314, 0.0151], ["N", 0.6708, 0.6631, 0.0128], ["N", 0.8366, 0.9977, 0.011], ["N", 0.6723, 0.168, 0.0124], ["N", 0.8345, 0.4994, 0.0127], ["N", 0.0049, 0.8358, 0.0143], ["N", 0.9996, 0.3344, 0.0145], ["Ga", 0.166, 0.6659, 0.0582], ["Ga", 0.3341, 0.0005, 0.0584], ["Ga", 0.1668, 0.1645, 0.0572], ["Ga", 0.3337, 0.4993, 0.0591], ["Ga", 0.5018, 0.8329, 0.0577], ["Ga", 0.5018, 0.3324, 0.0575], ["Ga", 0.6682, 0.667, 0.0566], ["Ga", 0.8341, 0.9999, 0.0557], ["Ga", 0.6685, 0.1687, 0.0565], ["Ga", 0.8329, 0.4998, 0.0559], ["Ga", 0.9997, 0.8339, 0.057], ["Ga", 0.9989, 0.3339, 0.0573], ["N", 0.0, 0.5, 0.0712], ["N", 0.1667, 0.8333, 0.0712], ["N", 0.0, 0.0, 0.0712], ["N", 0.1667, 0.3333, 0.0712], ["N", 0.3333, 0.6667, 0.0712], ["N", 0.3333, 0.1667, 0.0712], ["N", 0.5, 0.5, 0.0712], ["N", 0.6667, 0.8333, 0.0712], ["N", 0.5, 0.0, 0.0712], ["N", 0.6667, 0.3333, 0.0712], ["N", 0.8333, 0.6667, 0.0712], ["N", 0.8333, 0.1667, 0.0712], ["Ga", 0.0, 0.5, 0.1142], ["Ga", 0.1667, 0.8333, 0.1142], ["Ga", 0.0, 0.0, 0.1142], ["Ga", 0.1667, 0.3333, 0.1142], ["Ga", 0.3333, 0.6667, 0.1142], ["Ga", 0.3333, 0.1667, 0.1142], ["Ga", 0.5, 0.5, 0.1142], ["Ga", 0.6667, 0.8333, 0.1142], ["Ga", 0.5, 0.0, 0.1142], ["Ga", 0.6667, 0.3333, 0.1142], ["Ga", 0.8333, 0.6667, 0.1142], ["Ga", 0.8333, 0.1667, 0.1142], ["N", 0.1667, 0.6667, 0.1283], ["N", 0.3333, 1.0, 0.1283], ["N", 0.1667, 0.1667, 0.1283], ["N", 0.3333, 0.5, 0.1283], ["N", 0.5, 0.8333, 0.1283], ["N", 0.5, 0.3333, 0.1283], ["N", 0.6667, 0.6667, 0.1283], ["N", 0.8333, 1.0, 0.1283], ["N", 0.6667, 0.1667, 0.1283], ["N", 0.8333, 0.5, 0.1283], ["N", 0.0, 0.8333, 0.1283], ["N", 1.0, 0.3333, 0.1283], ["Ga", 0.1667, 0.6667, 0.1713], ["Ga", 0.3333, 1.0, 0.1713], ["Ga", 0.1667, 0.1667, 0.1713], ["Ga", 0.3333, 0.5, 0.1713], ["Ga", 0.5, 0.8333, 0.1713], ["Ga", 0.5, 0.3333, 0.1713], ["Ga", 0.6667, 0.6667, 0.1713], ["Ga", 0.8333, 1.0, 0.1713], ["Ga", 0.6667, 0.1667, 0.1713], ["Ga", 0.8333, 0.5, 0.1713], ["Ga", 0.0, 0.8333, 0.1713], ["Ga", 1.0, 0.3333, 0.1713], ["N", 0.0, 0.5, 0.1854], ["N", 0.1667, 0.8333, 0.1854], ["N", 0.0, 0.0, 0.1854], ["N", 0.1667, 0.3333, 0.1854], ["N", 0.3333, 0.6667, 0.1854], ["N", 0.3333, 0.1667, 0.1854], ["N", 0.5, 0.5, 0.1854], ["N", 0.6667, 0.8333, 0.1854], ["N", 0.5, 0.0, 0.1854], ["N", 0.6667, 0.3333, 0.1854], ["N", 0.8333, 0.6667, 0.1854], ["N", 0.8333, 0.1667, 0.1854], ["Ga", 0.0, 0.5, 0.2284], ["Ga", 0.1667, 0.8333, 0.2284], ["Ga", 0.0, 0.0, 0.2284], ["Ga", 0.1667, 0.3333, 0.2284], ["Ga", 0.3333, 0.6667, 0.2284], ["Ga", 0.3333, 0.1667, 0.2284], ["Ga", 0.5, 0.5, 0.2284], ["Ga", 0.6667, 0.8333, 0.2284], ["Ga", 0.5, 0.0, 0.2284], ["Ga", 0.6667, 0.3333, 0.2284], ["Ga", 0.8333, 0.6667, 0.2284], ["Ga", 0.8333, 0.1667, 0.2284], ["N", 0.1667, 0.6667, 0.2425], ["N", 0.3333, 1.0, 0.2425], ["N", 0.1667, 0.1667, 0.2425], ["N", 0.3333, 0.5, 0.2425], ["N", 0.5, 0.8333, 0.2425], ["N", 0.5, 0.3333, 0.2425], ["N", 0.6667, 0.6667, 0.2425], ["N", 0.8333, 1.0, 0.2425], ["N", 0.6667, 0.1667, 0.2425], ["N", 0.8333, 0.5, 0.2425], ["N", 0.0, 0.8333, 0.2425], ["N", 1.0, 0.3333, 0.2425], ["H", 0.3333, 1.0, 0.2649], ["H", 0.1667, 0.1667, 0.2649], ["H", 0.3333, 0.5, 0.2649], ["H", 0.5, 0.8333, 0.2649], ["H", 0.6667, 0.6667, 0.2649], ["H", 0.6667, 0.1667, 0.2649], ["H", 0.8333, 0.5, 0.2649], ["H", 0.0, 0.8333, 0.2649], ["H", 1.0, 0.3333, 0.2649], ["Al", 0.351, 0.9964, 0.9482], ["Al", 0.8702, 0.7587, 0.7916], ["N", 0.001, 0.6979, 0.7942], ["Zr", 0.9045, 0.8153, 0.6915], ["O", 0.5387, 0.8523, 0.7601], ["O", 0.4847, 0.7677, 0.7048], ["Al", 0.5162, 0.8715, 0.8], ["Al", 0.5706, 0.3014, 0.8526], ["O", 0.5318, 0.0346, 0.813], ["O", 0.1634, 0.3373, 0.9641], ["O", 0.4873, 0.4764, 0.8036], ["O", 0.5481, 0.4908, 0.7515], ["O", 0.886, 0.6812, 0.6574], ["Zr", 0.6076, 0.6595, 0.8414], ["Al", 0.4339, 0.4332, 0.8905], ["O", 0.6632, 0.335, 0.9545], ["Al", 0.5267, 0.3589, 0.6758], ["Al", 0.012, 0.9186, 0.9215], ["O", 0.868, 0.1912, 0.9571], ["O", 0.949, 0.6272, 0.8684], ["O", 0.1876, 0.4483, 0.805], ["Al", 0.8764, 0.4398, 0.8689], ["Al", 0.7049, 0.5142, 0.7293], ["O", 0.0588, 0.2901, 0.7572], ["O", 0.3502, 0.6386, 0.9644], ["O", 0.1115, 0.1858, 0.7017], ["O", 0.5418, 0.4448, 0.8591], ["O", 0.2812, 0.2656, 0.8684], ["O", 0.0213, 0.0301, 0.9551], ["O", 0.9366, 0.0615, 0.8637], ["O", 0.8346, 0.9759, 0.698], ["O", 0.4305, 0.1247, 0.8574], ["O", 0.4321, 0.4641, 0.6782], ["N", 0.1268, 0.3245, 0.6585], ["Al", 0.0242, 0.192, 0.9457], ["O", 0.5977, 0.7461, 0.8894], ["Al", 0.1424, 0.4976, 0.6721], ["O", 0.2009, 0.8803, 0.6588], ["O", 0.3497, 0.5803, 0.7564], ["O", 0.0655, 0.7867, 0.9141], ["Al", 0.4685, 0.6496, 0.676], ["O", 0.7275, 0.7504, 0.7707], ["Al", 0.3191, 0.476, 0.9495], ["O", 0.994, 0.4971, 0.6561], ["Al", 0.5156, 0.6046, 0.7741], ["O", 0.3125, 0.4841, 0.911], ["O", 0.8691, 0.0529, 0.7508], ["Zr", 0.7744, 0.251, 0.919], ["Al", 0.8861, 0.1799, 0.7776], ["O", 0.1195, 0.3536, 0.8586], ["O", 0.6108, 0.3207, 0.8146], ["O", 0.2493, 0.7728, 0.7471], ["O", 0.9937, 0.9928, 0.6564], ["N", 0.699, 0.057, 0.9002], ["Al", 0.1283, 0.4351, 0.8941], ["O", 0.5247, 0.7148, 0.8072], ["O", 0.4774, 0.9537, 0.9632], ["Al", 0.1914, 0.7826, 0.7844], ["Al", 0.8709, 0.013, 0.8255], ["Al", 0.7661, 0.9413, 0.883], ["O", 0.8734, 0.5234, 0.7111], ["O", 0.5789, 0.3405, 0.7118], ["Al", 0.1696, 0.4674, 0.766], ["O", 0.3523, 0.0475, 0.7142], ["O", 0.6331, 0.7914, 0.9556], ["Al", 0.0313, 0.7002, 0.9481], ["Al", 0.721, 0.9027, 0.7636], ["O", 0.7319, 0.6622, 0.7083], ["Al", 0.5088, 0.9667, 0.8954], ["Al", 0.0437, 0.1476, 0.7367], ["Al", 0.5744, 0.3948, 0.7809], ["O", 0.4428, 0.4348, 0.9648], ["O", 0.4021, 0.5616, 0.8594], ["Al", 0.0586, 0.6353, 0.7253], ["O", 0.8395, 0.8629, 0.9098], ["Al", 0.5289, 0.1735, 0.7269], ["O", 0.9544, 0.1954, 0.8135], ["Al", 0.8955, 0.4733, 0.7837], ["Al", 0.1241, 0.7363, 0.8812], ["Al", 0.0993, 0.1751, 0.8793], ["Al", 0.2566, 0.29, 0.6763], ["Al", 0.3855, 0.7388, 0.7372], ["O", 0.327, 0.805, 0.8084], ["N", 0.681, 0.398, 0.656], ["O", 0.4263, 0.2824, 0.9094], ["O", 0.6133, 0.7899, 0.6571], ["Al", 0.9324, 0.6285, 0.8302], ["O", 0.5278, 0.2173, 0.7646], ["O", 0.2342, 0.1975, 0.8098], ["O", 0.3806, 0.1573, 0.9621], ["N", 0.3552, 0.1997, 0.6625], ["Al", 0.3968, 0.6982, 0.882], ["O", 0.8849, 0.7166, 0.9587], ["Al", 0.4789, 0.8021, 0.9499], ["O", 0.6229, 0.0891, 0.7165], ["O", 0.0718, 0.2507, 0.9106], ["Al", 0.3428, 0.0247, 0.6739], ["O", 0.1416, 0.0508, 0.8989], ["O", 0.4959, 0.0109, 0.6606], ["O", 0.588, 0.5333, 0.9193], ["O", 0.047, 0.527, 0.7613], ["O", 0.1361, 0.0746, 0.7511], ["O", 0.3135, 0.6201, 0.6567], ["O", 0.7334, 0.8677, 0.8456], ["O", 0.4263, 0.8027, 0.9151], ["Al", 0.9684, 0.1238, 0.6733], ["O", 0.7839, 0.6561, 0.8247], ["Zr", 0.6491, 0.9784, 0.6863], ["Al", 0.6758, 0.7172, 0.9221], ["O", 0.2086, 0.8725, 0.8567], ["Al", 0.1427, 0.0471, 0.7895], ["N", 0.9234, 0.4507, 0.8276], ["O", 0.7327, 0.991, 0.7972], ["O", 0.3909, 0.0231, 0.9105], ["O", 0.9656, 0.9438, 0.8034], ["O", 0.1562, 0.5654, 0.7074], ["Al", 0.5233, 0.3603, 0.9412], ["Al", 0.6198, 0.1902, 0.7936], ["Al", 0.3246, 0.1222, 0.8884], ["O", 0.2286, 0.9562, 0.7785], ["Zr", 0.3042, 0.3761, 0.8291], ["O", 0.4529, 0.8672, 0.8623], ["O", 0.8162, 0.1282, 0.6582], ["O", 0.0222, 0.5496, 0.9604], ["N", 0.046, 0.8071, 0.7202], ["N", 0.9468, 0.3956, 0.9006], ["Al", 0.8519, 0.5124, 0.672], ["O", 0.1907, 0.8539, 0.963], ["O", 0.2036, 0.6255, 0.8847], ["Al", 0.3733, 0.9418, 0.8388], ["Al", 0.1982, 0.9539, 0.7378], ["Al", 0.033, 0.3686, 0.8272], ["O", 0.7003, 0.3264, 0.8785], ["O", 0.7948, 0.2711, 0.7796], ["O", 0.7573, 0.4902, 0.7675]]}, "structure_after_r2scan": {"lattice_angstrom": [[9.567, 5.524, 0.0], [-9.567, 5.524, 0.0], [0.0, 0.0, 45.489]], "sites_fractional": [["Ga", 0.9954, 0.4997, 0.6145], ["Ga", 0.1676, 0.8398, 0.6195], ["Ga", 0.9976, 0.9967, 0.6163], ["Ga", 0.1565, 0.3319, 0.6172], ["Ga", 0.3293, 0.6662, 0.6166], ["Ga", 0.3307, 0.1719, 0.6191], ["Ga", 0.4993, 0.4988, 0.6103], ["Ga", 0.6592, 0.8299, 0.6176], ["Ga", 0.4959, 0.0039, 0.6185], ["Ga", 0.6669, 0.341, 0.6177], ["Ga", 0.8379, 0.6676, 0.6174], ["Ga", 0.8268, 0.1644, 0.6173], ["N", 0.1654, 0.67, 0.6035], ["N", 0.3335, 0.007, 0.6033], ["N", 0.1639, 0.168, 0.6031], ["N", 0.3306, 0.4989, 0.6024], ["N", 0.495, 0.8353, 0.6034], ["N", 0.4958, 0.3315, 0.6016], ["N", 0.6684, 0.6676, 0.6034], ["N", 0.8268, 0.9959, 0.6031], ["N", 0.6633, 0.1694, 0.6038], ["N", 0.8337, 0.5035, 0.601], ["N", 0.0011, 0.8339, 0.6024], ["N", 0.9919, 0.3308, 0.6018], ["Ga", 0.1665, 0.6683, 0.5603], ["Ga", 0.3335, 0.0011, 0.5607], ["Ga", 0.167, 0.1668, 0.5604], ["Ga", 0.3314, 0.4995, 0.5592], ["Ga", 0.4993, 0.8344, 0.5603], ["Ga", 0.4991, 0.3309, 0.5591], ["Ga", 0.6691, 0.6685, 0.5595], ["Ga", 0.8328, 0.9998, 0.5602], ["Ga", 0.6662, 0.1669, 0.5607], ["Ga", 0.8333, 0.5005, 0.5592], ["Ga", 0.0011, 0.8336, 0.5601], ["Ga", 0.9985, 0.3325, 0.5595], ["N", 0.0, 0.5, 0.5456], ["N", 0.1667, 0.8333, 0.5456], ["N", 0.0, 0.0, 0.5456], ["N", 0.1667, 0.3333, 0.5456], ["N", 0.3333, 0.6667, 0.5456], ["N", 0.3333, 0.1667, 0.5456], ["N", 0.5, 0.5, 0.5456], ["N", 0.6667, 0.8333, 0.5456], ["N", 0.5, 0.0, 0.5456], ["N", 0.6667, 0.3333, 0.5456], ["N", 0.8333, 0.6667, 0.5456], ["N", 0.8333, 0.1667, 0.5456], ["Ga", 0.0, 0.5, 0.5026], ["Ga", 0.1667, 0.8333, 0.5026], ["Ga", 0.0, 0.0, 0.5026], ["Ga", 0.1667, 0.3333, 0.5026], ["Ga", 0.3333, 0.6667, 0.5026], ["Ga", 0.3333, 0.1667, 0.5026], ["Ga", 0.5, 0.5, 0.5026], ["Ga", 0.6667, 0.8333, 0.5026], ["Ga", 0.5, 0.0, 0.5026], ["Ga", 0.6667, 0.3333, 0.5026], ["Ga", 0.8333, 0.6667, 0.5026], ["Ga", 0.8333, 0.1667, 0.5026], ["N", 0.1667, 0.6667, 0.4885], ["N", 0.3333, 1.0, 0.4885], ["N", 0.1667, 0.1667, 0.4885], ["N", 0.3333, 0.5, 0.4885], ["N", 0.5, 0.8333, 0.4885], ["N", 0.5, 0.3333, 0.4885], ["N", 0.6667, 0.6667, 0.4885], ["N", 0.8333, 1.0, 0.4885], ["N", 0.6667, 0.1667, 0.4885], ["N", 0.8333, 0.5, 0.4885], ["N", 0.0, 0.8333, 0.4885], ["N", 1.0, 0.3333, 0.4885], ["Ga", 0.1667, 0.6667, 0.4455], ["Ga", 0.3333, 1.0, 0.4455], ["Ga", 0.1667, 0.1667, 0.4455], ["Ga", 0.3333, 0.5, 0.4455], ["Ga", 0.5, 0.8333, 0.4455], ["Ga", 0.5, 0.3333, 0.4455], ["Ga", 0.6667, 0.6667, 0.4455], ["Ga", 0.8333, 1.0, 0.4455], ["Ga", 0.6667, 0.1667, 0.4455], ["Ga", 0.8333, 0.5, 0.4455], ["Ga", 0.0, 0.8333, 0.4455], ["Ga", 1.0, 0.3333, 0.4455], ["N", 0.0, 0.5, 0.4314], ["N", 0.1667, 0.8333, 0.4314], ["N", 0.0, 0.0, 0.4314], ["N", 0.1667, 0.3333, 0.4314], ["N", 0.3333, 0.6667, 0.4314], ["N", 0.3333, 0.1667, 0.4314], ["N", 0.5, 0.5, 0.4314], ["N", 0.6667, 0.8333, 0.4314], ["N", 0.5, 0.0, 0.4314], ["N", 0.6667, 0.3333, 0.4314], ["N", 0.8333, 0.6667, 0.4314], ["N", 0.8333, 0.1667, 0.4314], ["Ga", 0.0, 0.5, 0.3884], ["Ga", 0.1667, 0.8333, 0.3884], ["Ga", 0.0, 0.0, 0.3884], ["Ga", 0.1667, 0.3333, 0.3884], ["Ga", 0.3333, 0.6667, 0.3884], ["Ga", 0.3333, 0.1667, 0.3884], ["Ga", 0.5, 0.5, 0.3884], ["Ga", 0.6667, 0.8333, 0.3884], ["Ga", 0.5, 0.0, 0.3884], ["Ga", 0.6667, 0.3333, 0.3884], ["Ga", 0.8333, 0.6667, 0.3884], ["Ga", 0.8333, 0.1667, 0.3884], ["N", 0.1667, 0.6667, 0.3744], ["N", 0.3333, 1.0, 0.3744], ["N", 0.1667, 0.1667, 0.3744], ["N", 0.3333, 0.5, 0.3744], ["N", 0.5, 0.8333, 0.3744], ["N", 0.5, 0.3333, 0.3744], ["N", 0.6667, 0.6667, 0.3744], ["N", 0.8333, 1.0, 0.3744], ["N", 0.6667, 0.1667, 0.3744], ["N", 0.8333, 0.5, 0.3744], ["N", 0.0, 0.8333, 0.3744], ["N", 1.0, 0.3333, 0.3744], ["H", 0.3333, 1.0, 0.3519], ["H", 0.1667, 0.1667, 0.3519], ["H", 0.3333, 0.5, 0.3519], ["H", 0.5, 0.8333, 0.3519], ["H", 0.6667, 0.6667, 0.3519], ["H", 0.6667, 0.1667, 0.3519], ["H", 0.8333, 0.5, 0.3519], ["H", 0.0, 0.8333, 0.3519], ["H", 1.0, 0.3333, 0.3519], ["Ga", 0.0032, 0.5038, 0.9983], ["Ga", 0.1733, 0.8363, 0.0034], ["Ga", 0.005, 0.9984, 0.9966], ["Ga", 0.1658, 0.3312, 0.0043], ["Ga", 0.3318, 0.6608, 0.0043], ["Ga", 0.3389, 0.1671, 0.0006], ["Ga", 0.4975, 0.4933, 0.0027], ["Ga", 0.669, 0.8269, 0.9974], ["Ga", 0.5021, 0.9976, 0.0029], ["Ga", 0.6681, 0.3344, 0.9961], ["Ga", 0.8395, 0.6692, 0.9979], ["Ga", 0.8362, 0.1694, 0.9976], ["N", 0.1689, 0.6668, 0.0156], ["N", 0.3387, 0.0011, 0.0163], ["N", 0.1679, 0.1627, 0.0138], ["N", 0.3337, 0.4961, 0.0169], ["N", 0.5057, 0.8299, 0.0144], ["N", 0.5058, 0.3316, 0.0148], ["N", 0.669, 0.6638, 0.0126], ["N", 0.8351, 0.9982, 0.0109], ["N", 0.6704, 0.1688, 0.0121], ["N", 0.8328, 0.4993, 0.0126], ["N", 0.0036, 0.8366, 0.0141], ["N", 0.9982, 0.3348, 0.0143], ["Ga", 0.1658, 0.666, 0.0579], ["Ga", 0.3338, 0.0004, 0.0582], ["Ga", 0.1665, 0.1646, 0.0569], ["Ga", 0.3335, 0.4993, 0.0588], ["Ga", 0.5017, 0.8331, 0.0574], ["Ga", 0.5016, 0.3325, 0.0572], ["Ga", 0.6679, 0.667, 0.0564], ["Ga", 0.8339, 0.9999, 0.0555], ["Ga", 0.6683, 0.1688, 0.0562], ["Ga", 0.8326, 0.4997, 0.0558], ["Ga", 0.9997, 0.8342, 0.0568], ["Ga", 0.9986, 0.3341, 0.057], ["N", 0.0, 0.5, 0.0712], ["N", 0.1667, 0.8333, 0.0712], ["N", 0.0, 0.0, 0.0712], ["N", 0.1667, 0.3333, 0.0712], ["N", 0.3333, 0.6667, 0.0712], ["N", 0.3333, 0.1667, 0.0712], ["N", 0.5, 0.5, 0.0712], ["N", 0.6667, 0.8333, 0.0712], ["N", 0.5, 0.0, 0.0712], ["N", 0.6667, 0.3333, 0.0712], ["N", 0.8333, 0.6667, 0.0712], ["N", 0.8333, 0.1667, 0.0712], ["Ga", 0.0, 0.5, 0.1142], ["Ga", 0.1667, 0.8333, 0.1142], ["Ga", 0.0, 0.0, 0.1142], ["Ga", 0.1667, 0.3333, 0.1142], ["Ga", 0.3333, 0.6667, 0.1142], ["Ga", 0.3333, 0.1667, 0.1142], ["Ga", 0.5, 0.5, 0.1142], ["Ga", 0.6667, 0.8333, 0.1142], ["Ga", 0.5, 0.0, 0.1142], ["Ga", 0.6667, 0.3333, 0.1142], ["Ga", 0.8333, 0.6667, 0.1142], ["Ga", 0.8333, 0.1667, 0.1142], ["N", 0.1667, 0.6667, 0.1283], ["N", 0.3333, 1.0, 0.1283], ["N", 0.1667, 0.1667, 0.1283], ["N", 0.3333, 0.5, 0.1283], ["N", 0.5, 0.8333, 0.1283], ["N", 0.5, 0.3333, 0.1283], ["N", 0.6667, 0.6667, 0.1283], ["N", 0.8333, 1.0, 0.1283], ["N", 0.6667, 0.1667, 0.1283], ["N", 0.8333, 0.5, 0.1283], ["N", 0.0, 0.8333, 0.1283], ["N", 1.0, 0.3333, 0.1283], ["Ga", 0.1667, 0.6667, 0.1713], ["Ga", 0.3333, 1.0, 0.1713], ["Ga", 0.1667, 0.1667, 0.1713], ["Ga", 0.3333, 0.5, 0.1713], ["Ga", 0.5, 0.8333, 0.1713], ["Ga", 0.5, 0.3333, 0.1713], ["Ga", 0.6667, 0.6667, 0.1713], ["Ga", 0.8333, 1.0, 0.1713], ["Ga", 0.6667, 0.1667, 0.1713], ["Ga", 0.8333, 0.5, 0.1713], ["Ga", 0.0, 0.8333, 0.1713], ["Ga", 1.0, 0.3333, 0.1713], ["N", 0.0, 0.5, 0.1854], ["N", 0.1667, 0.8333, 0.1854], ["N", 0.0, 0.0, 0.1854], ["N", 0.1667, 0.3333, 0.1854], ["N", 0.3333, 0.6667, 0.1854], ["N", 0.3333, 0.1667, 0.1854], ["N", 0.5, 0.5, 0.1854], ["N", 0.6667, 0.8333, 0.1854], ["N", 0.5, 0.0, 0.1854], ["N", 0.6667, 0.3333, 0.1854], ["N", 0.8333, 0.6667, 0.1854], ["N", 0.8333, 0.1667, 0.1854], ["Ga", 0.0, 0.5, 0.2284], ["Ga", 0.1667, 0.8333, 0.2284], ["Ga", 0.0, 0.0, 0.2284], ["Ga", 0.1667, 0.3333, 0.2284], ["Ga", 0.3333, 0.6667, 0.2284], ["Ga", 0.3333, 0.1667, 0.2284], ["Ga", 0.5, 0.5, 0.2284], ["Ga", 0.6667, 0.8333, 0.2284], ["Ga", 0.5, 0.0, 0.2284], ["Ga", 0.6667, 0.3333, 0.2284], ["Ga", 0.8333, 0.6667, 0.2284], ["Ga", 0.8333, 0.1667, 0.2284], ["N", 0.1667, 0.6667, 0.2425], ["N", 0.3333, 1.0, 0.2425], ["N", 0.1667, 0.1667, 0.2425], ["N", 0.3333, 0.5, 0.2425], ["N", 0.5, 0.8333, 0.2425], ["N", 0.5, 0.3333, 0.2425], ["N", 0.6667, 0.6667, 0.2425], ["N", 0.8333, 1.0, 0.2425], ["N", 0.6667, 0.1667, 0.2425], ["N", 0.8333, 0.5, 0.2425], ["N", 0.0, 0.8333, 0.2425], ["N", 1.0, 0.3333, 0.2425], ["H", 0.3333, 1.0, 0.2649], ["H", 0.1667, 0.1667, 0.2649], ["H", 0.3333, 0.5, 0.2649], ["H", 0.5, 0.8333, 0.2649], ["H", 0.6667, 0.6667, 0.2649], ["H", 0.6667, 0.1667, 0.2649], ["H", 0.8333, 0.5, 0.2649], ["H", 0.0, 0.8333, 0.2649], ["H", 1.0, 0.3333, 0.2649], ["Al", 0.345, 0.9956, 0.9478], ["Al", 0.8629, 0.7589, 0.7916], ["N", 0.9922, 0.6961, 0.7936], ["Zr", 0.898, 0.8136, 0.6919], ["O", 0.5326, 0.8538, 0.7599], ["O", 0.4775, 0.7681, 0.7047], ["Al", 0.5089, 0.8716, 0.7999], ["Al", 0.5625, 0.301, 0.8522], ["O", 0.5229, 0.0339, 0.8129], ["O", 0.1614, 0.338, 0.9637], ["O", 0.4807, 0.4768, 0.8035], ["O", 0.5384, 0.4891, 0.7513], ["O", 0.884, 0.6829, 0.6573], ["Zr", 0.6025, 0.6606, 0.841], ["Al", 0.4271, 0.4352, 0.8894], ["O", 0.6587, 0.3386, 0.9543], ["Al", 0.5217, 0.3595, 0.6757], ["Al", 0.0091, 0.9213, 0.9208], ["O", 0.8644, 0.1918, 0.9567], ["O", 0.9393, 0.6254, 0.8687], ["O", 0.1798, 0.4489, 0.8046], ["Al", 0.8677, 0.4387, 0.8683], ["Al", 0.697, 0.5132, 0.7292], ["O", 0.0521, 0.2903, 0.757], ["O", 0.3475, 0.6397, 0.9639], ["O", 0.1045, 0.1852, 0.7017], ["O", 0.5389, 0.447, 0.859], ["O", 0.2768, 0.2685, 0.8681], ["O", 0.0176, 0.031, 0.9547], ["O", 0.9315, 0.0633, 0.8632], ["O", 0.8271, 0.9749, 0.6976], ["O", 0.4203, 0.1242, 0.8571], ["O", 0.4257, 0.4636, 0.6778], ["N", 0.122, 0.3232, 0.6581], ["Al", 0.0204, 0.1933, 0.9454], ["O", 0.5928, 0.7495, 0.8893], ["Al", 0.1363, 0.4959, 0.6721], ["O", 0.198, 0.881, 0.6581], ["O", 0.3429, 0.5812, 0.7562], ["O", 0.0608, 0.7886, 0.9137], ["Al", 0.4628, 0.6494, 0.6763], ["O", 0.7201, 0.7496, 0.7703], ["Al", 0.3162, 0.4771, 0.9489], ["O", 0.9883, 0.4961, 0.6558], ["Al", 0.5082, 0.6041, 0.7739], ["O", 0.3082, 0.4859, 0.9107], ["O", 0.8611, 0.053, 0.7505], ["Zr", 0.7666, 0.25, 0.918], ["Al", 0.8774, 0.1794, 0.7775], ["O", 0.1139, 0.3544, 0.8582], ["O", 0.6032, 0.3206, 0.8144], ["O", 0.2413, 0.7725, 0.7467], ["O", 0.9888, 0.9928, 0.6563], ["N", 0.6924, 0.057, 0.8994], ["Al", 0.1206, 0.4347, 0.8939], ["O", 0.5187, 0.7155, 0.8069], ["O", 0.4729, 0.9545, 0.9629], ["Al", 0.1827, 0.7808, 0.7843], ["Al", 0.8646, 0.0146, 0.8253], ["Al", 0.7606, 0.9424, 0.8822], ["O", 0.8667, 0.5231, 0.7109], ["O", 0.5728, 0.3391, 0.7115], ["Al", 0.1619, 0.4679, 0.7657], ["O", 0.3457, 0.0465, 0.7142], ["O", 0.6297, 0.7939, 0.9552], ["Al", 0.0272, 0.6999, 0.9476], ["Al", 0.7144, 0.9029, 0.7638], ["O", 0.7226, 0.6585, 0.7072], ["Al", 0.5017, 0.9671, 0.8949], ["Al", 0.0363, 0.1473, 0.7369], ["Al", 0.5663, 0.3945, 0.7808], ["O", 0.444, 0.4407, 0.9639], ["O", 0.3969, 0.5623, 0.8594], ["Al", 0.0516, 0.6336, 0.7253], ["O", 0.8366, 0.8663, 0.9092], ["Al", 0.5213, 0.1729, 0.7272], ["O", 0.9477, 0.1965, 0.8133], ["Al", 0.8882, 0.4758, 0.7838], ["Al", 0.1153, 0.7344, 0.8808], ["Al", 0.0941, 0.1778, 0.8786], ["Al", 0.2505, 0.2887, 0.6766], ["Al", 0.3796, 0.7406, 0.7374], ["O", 0.3201, 0.8035, 0.8077], ["N", 0.6762, 0.4034, 0.6554], ["O", 0.4233, 0.2875, 0.9094], ["O", 0.6066, 0.7885, 0.6569], ["Al", 0.929, 0.632, 0.8303], ["O", 0.5193, 0.2162, 0.7646], ["O", 0.2262, 0.1994, 0.8089], ["O", 0.3696, 0.152, 0.962], ["N", 0.3504, 0.1995, 0.6623], ["Al", 0.389, 0.6977, 0.8818], ["O", 0.8803, 0.7139, 0.9587], ["Al", 0.475, 0.8038, 0.9493], ["O", 0.6161, 0.0899, 0.7162], ["O", 0.0675, 0.2519, 0.9102], ["Al", 0.3377, 0.0238, 0.6741], ["O", 0.1374, 0.053, 0.8981], ["O", 0.4915, 0.0109, 0.6602], ["O", 0.5907, 0.5396, 0.9183], ["O", 0.0382, 0.5257, 0.7609], ["O", 0.1281, 0.0725, 0.7508], ["O", 0.3079, 0.6191, 0.6566], ["O", 0.7267, 0.8694, 0.8451], ["O", 0.4196, 0.8034, 0.9148], ["Al", 0.9616, 0.122, 0.6735], ["O", 0.778, 0.6575, 0.8246], ["Zr", 0.6426, 0.978, 0.6865], ["Al", 0.6733, 0.7223, 0.9214], ["O", 0.1952, 0.8634, 0.8546], ["Al", 0.1352, 0.0464, 0.7892], ["N", 0.9172, 0.4527, 0.8274], ["O", 0.7263, 0.9926, 0.797], ["O", 0.3848, 0.0242, 0.9102], ["O", 0.9579, 0.9441, 0.803], ["O", 0.1487, 0.5634, 0.7071], ["Al", 0.5295, 0.3755, 0.9395], ["Al", 0.6125, 0.1901, 0.7936], ["Al", 0.321, 0.1278, 0.8887], ["O", 0.2204, 0.9545, 0.7783], ["Zr", 0.2956, 0.3772, 0.8284], ["O", 0.4435, 0.8665, 0.8621], ["O", 0.8109, 0.1271, 0.6579], ["O", 0.02, 0.5498, 0.9599], ["N", 0.0391, 0.8055, 0.7198], ["N", 0.9388, 0.3931, 0.8997], ["Al", 0.8472, 0.5136, 0.6721], ["O", 0.1863, 0.8516, 0.9626], ["O", 0.1959, 0.6248, 0.8846], ["Al", 0.3636, 0.9392, 0.8382], ["Al", 0.1909, 0.9518, 0.7377], ["Al", 0.025, 0.369, 0.8271], ["O", 0.6917, 0.323, 0.8781], ["O", 0.787, 0.2714, 0.7794], ["O", 0.7483, 0.4885, 0.767]]}, "definitions": "The barrier for holes is the channel's valence edge less the insulator's, and that for electrons is the insulator's conduction edge less the channel's. By our own rule, the glass's valence edge passes over one filled level for every 20 anions, which in oxides usually puts it 0.2 to 0.7 eV under the highest, and with nitrogen can put it further. Its conduction edge passes over up to as many empty levels that are spread over fewer than ten atoms.", "run_times": ["r²SCAN and HSE06 on the channel's crystal (4 atoms): 11 s on 16 vCPUs (Intel Xeon).", "melt, quench and vibrations of the glass with PET-MAD, 6 runs (124 atoms): 1,903 to 2,320 s each on 4 vCPUs (AMD EPYC).", "r²SCAN relaxation of the glass in the DFT code, 6 runs (124 atoms): 121 to 415 s each on 16 vCPUs (AMD EPYC, Intel Xeon).", "levels of the glass in the DFT code, once with HSE06 and twice with dielectric-dependent PBE0, 6 runs (124 atoms): 159 to 319 s each on 16 vCPUs (AMD EPYC, Intel Xeon).", "melt and quench of the insulator on the channel with PET-MAD, 10 runs (303 atoms): 1,510 to 3,004 s each on 16 vCPUs (AMD EPYC).", "r²SCAN relaxation of the stack in the DFT code, 10 runs (393 atoms): 268 to 513 s each on 16 vCPUs (AMD EPYC, Intel Xeon)."]}